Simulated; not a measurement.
{"formula": "Cu2Ag2Au5", "space_group": "C2/m", "property": "electric field gradients and quadrupole couplings", "method": {"name": "r²SCAN", "program": "dft", "known_error": "These runs use's own PAW data, which differ from the ground state's."}, "notes": ["The gradients are for atoms at rest. Vzz is the tensor's principal value of largest size. A coupling is the size of eQVzz/h, for the isotope's tabulated quadrupole moment Q (Stone, IAEA, INDC(NDS)-0833, 2021). A site's number counts its element's sites in the structure's order.", "Spin–orbit coupling is left out, which can move the gradients at and beside Au. In our tests it moved some heavy elements' by next to nothing, and Bi's in Bi₂Se₃ by over half."], "caution": "Some of these results are doubtful; see the notes after them.", "values": {"sites": {"Cu": {"Vzz_1e21_V_per_m2": -0.85, "asymmetry": 0.74, "isotope": "63Cu", "quadrupole_coupling_size_MHz": 4.5, "highest_NQR_line_MHz": 2.44}, "Ag": {"Vzz_1e21_V_per_m2": -1.46, "asymmetry": 0.78}, "Au1": {"Vzz_1e21_V_per_m2": -8.27, "asymmetry": 0.3, "Vzz_axis": "at 70° to its shortest bond (to Ag)", "isotope": "197Au", "quadrupole_coupling_size_MHz": 109, "highest_NQR_line_MHz": 55.5}, "Au2": {"Vzz_1e21_V_per_m2": -6.38, "asymmetry": 0.6, "Vzz_axis": "at 56° to its shortest bond (to Cu)", "isotope": "197Au", "quadrupole_coupling_size_MHz": 84.4, "highest_NQR_line_MHz": 44.7}}}, "structure": {"cell": {"a": 4.839, "b": 8.626, "c": 7.163, "beta": 101.94}, "sites": [["Cu", "4i", 0.2278, 0, 0.6645], ["Ag", "4g", 0, 0.3364, 0], ["Au", "2a", 0, 0, 0], ["Au", "8j", 0.2376, 0.3378, 0.663]], "relaxed_in": "r²SCAN", "starting_structure": "a calculated one from the Alexandria database"}, "ground_state": {"method": "r²SCAN", "program": "dft", "energy_above_hull_meV_per_atom": 50, "magnetic_order": "none"}, "notes_on_the_results": {"notes": ["By Löwdin's projections in the DFT code, Au1's d orbitals hold 9.78 electrons, and dxy + dx²−y² − (dxz + dyz)/2 − dz² is +0.02, with z along the axis of Vzz; Au2's d orbitals hold 9.77 electrons, and dxy + dx²−y² − (dxz + dyz)/2 − dz² is +0.01, with z along the axis of Vzz. These counts move charge from anions to cations, so they compare only between sites with like neighbours, and to about 0.03 electron. A positive imbalance makes Vzz more positive, but uneven p orbitals, which aren't counted, often outweigh it.", "The gradient at Au1 and Au2 is less sure than the known error says. Those of linear gold(I) were 11 to 38% too small, and those of square-planar gold(III) up to 1.9 mm/s off, most of all where the measured one is near zero.", "At Cu and Ag, a coarser mesh of k-points may change the gradient by up to a quarter, or by 0.04 × 10²¹ V/m² where it is small."]}, "run_times": {"this_property": ["r²SCAN single point with electric field gradients (9 atoms, 3,072 k-points): 2.0 min on 16 vCPUs (Intel Xeon).", "r²SCAN single point with electric field gradients on a coarser k-mesh as a check (9 atoms, 1,352 k-points): 28 s on 16 vCPUs (Intel Xeon).", "r²SCAN single point (9 atoms, 640 k-points): 40 s on 16 vCPUs (Intel Xeon).", "Together these used 50 vCPU-minutes."]}}